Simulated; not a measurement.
{"formula": "Rb2AuTaTe4", "space_group": "Fddd", "property": "electric field gradients and quadrupole couplings", "method": {"name": "r²SCAN+rVV10", "program": "dft", "known_error": "These runs use's own PAW data, which differ from the ground state's."}, "notes": ["The gradients are for atoms at rest. Vzz is the tensor's principal value of largest size. A coupling is the size of eQVzz/h, for the isotope's tabulated quadrupole moment Q (Stone, IAEA, INDC(NDS)-0833, 2021).", "Spin–orbit coupling is left out, which can move the gradients at and beside Au, Ta and Te. In our tests it moved some heavy elements' by next to nothing, and Bi's in Bi₂Se₃ by over half.", "The remaining notes are on the crystal's structure and ground state.", "Without spin–orbit coupling, a narrow gap in r²SCAN+rVV10 of a compound of Sb, Te, Hg or Tl can be too wide as well as too narrow."], "values": {"sites": {"Rb": {"Vzz_1e21_V_per_m2": -2.06, "asymmetry": 0.44, "isotope": "87Rb", "quadrupole_coupling_size_MHz": 6.66, "highest_NQR_line_MHz": 3.43}, "Au": {"Vzz_1e21_V_per_m2": -15.0, "asymmetry": 0.15, "Vzz_axis": "along a", "isotope": "197Au", "quadrupole_coupling_size_MHz": 199, "highest_NQR_line_MHz": 99.7}, "Ta": {"Vzz_1e21_V_per_m2": -6.06, "asymmetry": 0.8, "isotope": "181Ta", "quadrupole_coupling_size_MHz": 465, "highest_NQR_line_MHz": 92.8}, "Te": {"Vzz_1e21_V_per_m2": 24.5, "asymmetry": 0.34}}}, "structure": {"origin_choice": 2, "cell": {"a": 6.14, "b": 14.742, "c": 26.264}, "sites": [["Rb", "16g", 0.125, 0.125, 0.3078], ["Au", "8a", 0.125, 0.125, 0.125], ["Ta", "8b", 0.125, 0.125, 0.625], ["Te", "32h", 0.1103, 0.2703, 0.8151]], "relaxed_in": "r²SCAN+rVV10", "starting_structure": "a calculated one from the Alexandria database"}, "ground_state": {"method": "r²SCAN+rVV10", "program": "dft", "energy_above_hull_meV_per_atom": 4, "magnetic_order": "none"}, "notes_on_the_results": {"notes": ["By Löwdin's projections in the DFT code, Au's d orbitals hold 9.72 electrons, and dxy + dx²−y² − (dxz + dyz)/2 − dz² is +0.05, with z along the axis of Vzz. These counts move charge from anions to cations, so they compare only between sites with like neighbours, and to about 0.03 electron. A positive imbalance makes Vzz more positive, but uneven p orbitals, which aren't counted, often outweigh it.", "The gradient at Au is less sure than the known error says. Those of linear gold(I) were 11 to 38% too small, and those of square-planar gold(III) up to 1.9 mm/s off, most of all where the measured one is near zero."]}, "run_times": {"this_property": ["r²SCAN+rVV10 single point with electric field gradients (16 atoms, 80 k-points): 78 s on 4 vCPUs (Intel Xeon).", "r²SCAN+rVV10 single point (16 atoms, 80 k-points): 37 s on 16 vCPUs (Intel Xeon).", "Together these used 15 vCPU-minutes."]}}